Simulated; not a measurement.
{"formula": "Li4SeO5", "space_group": "C2/c", "property": "point defect", "of": {"defect": "interstitial O"}, "method": {"name": "HSE06 supercell at one k-point, with the atoms held where r²SCAN left them after a search in PBEsol, and corrected for its size", "program": "VASP 6.6.1, with our DFT code for the band gap and the permittivities, and pydefect 0.10.1 for the correction"}, "notes": ["Charges from +2 to −2 were calculated, in a supercell of 80 atoms whose images lie 9.7 Å apart. There, at one mean-value k-point, away from Γ, VASP relaxed 16 defect structures with PBEsol, and then, with r²SCAN, the best at each charge that the defect held. A relaxation stops, often at its first step in the second functional, once it is predicted to gain under 4 meV more in the first or 8 meV in the second, and that gain is counted. One that runs out of steps may have up to 50 meV left. The size correction (after Kumagai and Oba) uses a static permittivity of 5.8 to 12.8 by axis.", "Each charge's spin was chosen at a k-point that splits degenerate levels, and in PBEsol unless another came close there, so a higher one may be the true one. Only its likeliest places were calculated, so a lower one may have been missed. Only the nearest neighbours are listed, so longer bonds may be left out.", "The remaining notes are on the crystal's structure and ground state.", "The gap in r²SCAN is typically 20 to 30% too narrow, by our tests."], "caution": "Some of these results are doubtful; see the notes after them.", "structure": {"cell": {"a": 8.692, "b": 5.725, "c": 7.797, "beta": 98.22}, "sites": [["Li", "8f", 0.1063, 0.1717, 0.4432], ["Li", "8f", 0.1984, 0.3354, 0.1464], ["Se", "4e", 0, 0.6714, 0.25], ["O", "4e", 0, 0.3711, 0.25], ["O", "8f", 0.0889, 0.1785, 0.9265], ["O", "8f", 0.178, 0.3288, 0.6596]], "relaxed_in": "r²SCAN", "starting_structure": "a calculated one from the Materials Project"}, "values": {"host_band_gap_eV": 4.81, "stable_charges": [2, 1, 0, -2], "transition_levels": [{"charges": "+2/+1", "above_valence_band_eV": 0.45, "below_conduction_band_eV": 4.36}, {"charges": "+1/0", "above_valence_band_eV": 1.43, "below_conduction_band_eV": 3.37}, {"charges": "0/-2", "above_valence_band_eV": 3.04, "below_conduction_band_eV": 1.77}]}, "ground_state": {"method": "r²SCAN", "program": "our DFT code", "energy_above_hull_meV_per_atom": 0, "magnetic_order": "none"}, "notes_on_the_results": {"notes": ["VASP then ran HSE06 on five of the defect's structures and on the perfect cell, with the atoms held. Those are the states that were stable in r²SCAN or might become so, and the hybrid hasn't tested any other charge. The valence-band top is the perfect cell's highest level, moved by r²SCAN's step from its k-point to the true top, and the gap of 4.8 eV is HSE06's by our DFT code.", "As the Fermi level rises through the gap, the defect's charge goes from +2 to +1, then 0, then −2. (+2/+1) lies 0.45 eV above the valence-band top and 4.36 eV below the conduction-band bottom. (+1/0) lies 1.43 eV above the valence-band top and 3.37 eV below the conduction-band bottom. (0/−2) lies 3.04 eV above the valence-band top and 1.77 eV below the conduction-band bottom. It takes more than one electron at once (negative U), and there the charge −1 lies 0.15 eV higher.", "Counting from the valence-band top, the study from r²SCAN's energies, in the same gap, has (+2/+1) at 0.34 eV; (+1/0) at 1.50 eV; (0/−1) at 2.92 eV; (−1/−2) at 2.99 eV.", "At a charge of −2, it has 1 Se at 1.74 Å and 2 Li at 1.80 to 1.94 Å, and one O atom has moved 1.1 Å away from it. At a charge of 0, it has 1 O at 1.44 Å. At a charge of +1, with one unpaired electron and 86% of the atoms' spin on two O, it has 1 O at 1.33 Å. At a charge of +2, it has 2 O at 1.47 Å.", "At a charge of +2, HSE06 leaves a force of 1.1 eV/Å, net of any in the perfect cell, on an atom, so that state might gain up to some tenths of an eV by relaxing.", "In the study in r²SCAN, the last hole at a charge of +2 is bound hardly more deeply, if at all, than one that traps itself in the perfect crystal, which gains 0.94 eV with its self-interaction avoided. So it may belong or pass to the host, and that charge may not be stable. HSE06 often makes so wide a gap too narrow, by a few tenths of an eV or, in the widest, by over 2 eV, so levels may lie further from one edge or both than is given, and one just inside the true gap may be missed.", "The remaining notes are on the crystal's structure and ground state.", "Learned potentials relaxed some other structures of this formula and put them higher, and DFT didn't calculate them, so one may still be lower."], "on_the_method": {"known_error": "This sort of defect wasn't checked systematically, but donors' levels deeper than 0.1 eV were 0.3 eV from measured ones on average, and anion vacancies' 0.5 eV."}}, "run_times": {"this_property": ["Our DFT code, r²SCAN single point (20 atoms, 48 k-points): 14 s on 4 vCPUs (Intel Xeon Platinum 8175M).", "Our DFT code, HSE06 single point with band energies (20 atoms, 30 k-points, bands at 2 k-points): 23 s on 16 vCPUs (AMD EPYC).", "Our DFT code, r²SCAN single point with band energies (20 atoms, 108 k-points, bands at 4 k-points): 7 s on 4 vCPUs (AMD EPYC).", "Our DFT code, r²SCAN DFPT Γ-point phonons, permittivity and Born charges with their ground state (20 atoms, 48 k-points, further k-points of its own for the field's response): 25 s on 16 vCPUs (AMD EPYC).", "pydefect, finite-size charge corrections, 19 runs: 2 to 4 s each on 4 vCPUs, summing to 50 s.", "Its runs, timed or not, include those on the perfect crystal, and the semilocal search for the defect's structures."]}}